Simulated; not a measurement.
{"formula": "Zr2Pd2In", "space_group": "P4_2/mnm", "property": "relaxed structure and formation energy", "method": {"name": "r²SCAN", "program": "dft", "known_error": "On alloys and other crystals with few anions or none in our tests, it missed measured formation enthalpies by 0.05 eV per atom and volumes by 1.5% on average. Its competing phases and elements may have used any of our builds. Put on one zero, their energies agreed within 0.13 meV per atom in nine of ten, but about one magnetic run in fifty ended in another state."}, "notes": ["A learned potential took the relaxation's first steps, and DFT finished it. No distortion of lower symmetry was looked for, except any that an order of spins or orbitals brings, so the crystal may be unstable against one.", "The hull is built from a list of measured and predicted phases of these elements, in the same method. Most of those were relaxed by a learned potential and then loosely by DFT, which in a few left the potential's cell as it was.", "In our tests the cohesive energies of 22 transition metals missed by 0.4 eV per atom on average, and a compound carries its elements' errors in proportion.", "The states at the Fermi level are averaged over about 0.1 eV.", "A label such as Zr1 counts that element's sites, in the structure's order.", "The formation energy is relative to ω-Zr (lower in r²SCAN than its usual form), fcc Pd (ferromagnetic in r²SCAN, unlike the real metal; the moments lower that metal by about 10 meV per Pd atom) and tetragonal In."], "caution": "Some of these results are doubtful; see the notes after them.", "values": {"formation_energy_eV_per_atom": -0.726, "energy_above_hull_meV_per_atom": 0, "cohesive_energy_eV_per_atom": 5.12, "band_gap_eV": 0.0, "states_at_fermi_level_per_eV_per_atom": 0.58, "unenhanced_sommerfeld_coefficient_mJ_per_K2_per_mol_of_atoms": 1.38, "density_g_per_cm3": 8.8, "volume_Å3_per_atom": 19.25, "magnetic_order": "none", "dimensions_of_bonding": 3, "is_polar": false, "nearest_neighbours_Å": {"Zr–Pd": 2.74, "Pd–In": 2.95}, "neighbours": {"Zr1": "6 Pd (2 at 2.74 and 4 at 2.88 Å), 5 Zr (1 at 3.27, 2 at 3.45 and 2 at 3.71 Å) and 4 In at 3.31 Å", "Zr2": "6 Pd (2 at 2.75 and 4 at 2.83 Å), 4 In at 3.23 Å and 4 Zr (2 at 3.45 and 2 at 3.71 Å)", "Pd": "6 Zr at 2.74 to 2.88 Å, 2 Pd at 2.74 and 3.01 Å and 2 In at 2.95 Å", "In": "4 Pd at 2.95 Å, 8 Zr (4 at 3.23 and 4 at 3.31 Å) and 2 In at 3.44 Å"}, "lowest_mixture_of_other_formulas": [{"formula": "ZrPdIn", "space_group": "P-62c", "share_of_atoms": 0.6, "formation_energy_eV_per_atom": -0.683, "structure_is_from": "our own calculations"}, {"formula": "ZrPd", "space_group": "Cmcm", "share_of_atoms": 0.4, "formation_energy_eV_per_atom": -0.68, "structure_is_from": "the Materials Project"}], "energy_above_that_mixture_meV_per_atom": -44}, "structure": {"cell": {"a": 7.483, "c": 6.877}, "sites": [["Zr", "4f", 0.1546, 0.1546, 0], ["Zr", "4g", 0.3145, 0.6855, 0], ["Pd", "8j", 0.3706, 0.3706, 0.2185], ["In", "4d", 0, 0.5, 0.25]], "relaxed_in": "r²SCAN", "before_relaxation": {"source": "a calculated one from the Alexandria database", "space_group": "P4_2/mnm", "cell": {"a": 7.531, "c": 6.914}, "sites": [["Zr", "4f", 0.1532, 0.1532, 0], ["Zr", "4g", 0.3122, 0.6878, 0], ["Pd", "8j", 0.3709, 0.3709, 0.2161], ["In", "4d", 0, 0.5, 0.25]]}}, "notes_on_the_results": {"notes": ["Learned potentials relaxed some other structures of this formula and put them higher, and DFT didn't calculate them, so one may still be lower. The nearest is in space group P4/mbm, and is estimated to lie about 10 meV per atom higher.", "The relaxed crystal is itself among the listed phases, one from the Materials Project, and the Materials Project or the COD lists a sample in its space group.", "No lower state came from starting with parallel or opposed spins."]}, "run_times": {"relaxation_and_ground_state": ["The learned potential PET-MAD, first guess at the structure, which DFT may not use (20 atoms): 19 s on 4 vCPUs (AMD EPYC).", "r²SCAN single point, 2 runs (20 atoms): 25 s (5×5×5 k-mesh, light settings) and 36 s (36 k-points, spin-polarised) on 4 vCPUs (Intel Xeon).", "r²SCAN single point, 9 runs (20 atoms): from 8 s to 31 s (both of those: 5×5×5 k-mesh, spin-polarised, light settings) on 16 vCPUs, summing to 2.6 min.", "r²SCAN relaxation (20 atoms, 96 k-points, 3 steps): 9 s on 16 vCPUs (AMD EPYC).", "r²SCAN single point with band energies (20 atoms, 128 k-points, bands at 88 k-points): 15 s on 16 vCPUs (Intel Xeon).", "Together these used 53 vCPU-minutes."]}}